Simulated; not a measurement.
{"formula": "Na2SrV2O7", "space_group": "R32", "property": "effective masses", "method": {"name": "r²SCAN without spin–orbit coupling or phonons, as the bare bands' conductivity masses, averaged over each edge's carriers at 300 K", "program": "The DFT code and BoltzTraP2 26.3.1"}, "notes": ["A carrier's mass is the harmonic mean over directions.", "The distance to the next band is the least at one k-point, among the states within 0.1 eV of the edge.", "Coordinates of k are in the reciprocal axes of the conventional cell.", "The remaining notes are on the crystal's structure and ground state.", "In a chromate or an alkali metal's vanadate, the gap in r²SCAN can be too wide, as four were by 15 to 23% in our tests."], "caution": "Some of these results are doubtful; see the notes after them.", "values": {"electron_mass_mₑ": 9.1, "electron_masses_by_direction_mₑ": {"in the ab plane": 24, "along c": 4.0}, "electron_density_of_states_mass_mₑ": 14, "effective_density_of_conduction_states_at_300_K_per_cm3": 1.4e+21, "conduction_bottom_at": "near k = (0, 0, 0.2)", "distance_to_the_next_conduction_band_eV": 0.0, "hole_mass_mₑ": 5.6, "hole_masses_by_direction_mₑ": {"in the ab plane": 14, "along c": 2.5}, "hole_density_of_states_mass_mₑ": 13, "effective_density_of_valence_states_at_300_K_per_cm3": 1.2e+21, "valence_top_at": "zone-boundary point k = (0.5, 0, 0.5)", "distance_to_the_next_valence_band_eV": 0.0}, "structure": {"cell": {"a": 5.752, "c": 23.13}, "sites": [["Na", "6c", 0, 0, 0.248], ["Sr", "3a", 0, 0, 0], ["V", "6c", 0, 0, 0.4228], ["O", "3b", 0, 0, 0.5], ["O", "18f", 0.0249, 0.2894, 0.6006]], "relaxed_in": "r²SCAN", "starting_structure": "a calculated one from the Alexandria database"}, "ground_state": {"method": "r²SCAN", "program": "dft", "energy_above_hull_meV_per_atom": 71, "magnetic_order": "none"}, "notes_on_the_results": {"on_the_method": {"known_error": "We have no test on bands as narrow as its electrons' and holes', whose masses depend strongly on the functional, and whose real carriers often hop as small polarons."}}, "run_times": {"this_property": ["r²SCAN single point with band energies, 3 runs (12 atoms, 49 k-points): from 11 s (bands at 2 k-points) to 31 s (bands at 54 k-points) on 4 vCPUs (Intel Xeon), summing to 64 s.", "r²SCAN single point with band energies, 4 runs (12 atoms, 49 k-points): from 8 s (bands at 143 k-points) to 46 s (bands at 320 k-points) on 16 vCPUs, summing to 1.9 min.", "BoltzTraP2, band interpolation and Boltzmann transport (12 atoms, 6 bands, 399 irreducible k-points): 15 s on 4 vCPUs (AMD EPYC).", "Together these used 36 vCPU-minutes."]}}